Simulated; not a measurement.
{"series": "Cd through openings in monolayer 1T-TiS₂", "what_changes": "the opening", "about": "These values are gathered from the members' own records, and the series may have further members that aren't given here. A pair of members is compared in the methods that have both. The methods disagree on it if two put it in opposite orders, each by more than any stated margin, and it's otherwise too close to tell if one is within that margin. Signs are counted likewise. A percentage is null where the mean size is within the margin. Agreement between methods doesn't show that they're right.", "quantities": [{"quantity": "the barrier for one neutral atom to pass through, from where it lands on the upper face (0 where it falls into the opening; a low one can hide a deep trap, as it leaves out the energy to get away), in eV", "methods_and_checks": ["Plane-wave PAW DFT in our DFT code, on a neutral, free-standing sheet. r²SCAN+rVV10 (in TaS₂ and NbS₂, rev-vdW-DF2) relaxed the minima and paths, which the learned potential PET-MAD-S 1.6 proposed, and the other functionals are single points at its structures. The barriers are unchecked, as we found no measured one for a metal's passage through a known opening. Against related measurements, mostly on supported sheets or bulk crystals, r²SCAN+rVV10 missed two of our marks. Taking a top under the free atom's energy plus 0.3 eV as passable, it gave 4 of 5 reported outcomes (3 of them inferred with DFT's help), but not the only one that was blocked, Au at bilayer silica. For K on graphene it gave a binding 46% (0.46 eV) stronger, and a height just over 7% lower, than those on graphite, against marks of 25% and 7%. It met our marks on 6 bond lengths in graphene's holes (1.2% off on average; 4 are EXAFS fits of N-doped carbon powders) and on adatoms' sites and magnetism (5 of 6 right, but not Co's site). The search can miss a lower path or minimum. A second one, with other random starts and twice the effort, moved 5 of 58 random cases' barriers by over 0.1 eV: one down by 0.4 eV (53%), and four up by 8 to 14%. Another learned potential led DFT to a barrier over 0.1 eV lower in 2 of 27 (by 4 to 5%), and to such a deeper minimum in 1 of 28 (by 7% of its binding). Cells about twice as large moved 10 barriers by 0.05 eV on average (1.5% of their mean, but 45% of the smallest), and their binding energies by up to 7%, though the cases that depend most on the k-mesh weren't among them. In 4 cases VASP, on the same structures, differed by up to 0.02 eV in the barrier (at most 8%) and up to 0.13 eV in the binding energy (29% of that one)."], "members": [{"member": "no defect", "r²SCAN+rVV10": 3.13, "HSE06+rVV10": 2.82, "rev-vdW-DF2": 3.13, "RPBE": 3.13}, {"member": "one S vacancy in the upper face", "r²SCAN+rVV10": 2.43, "HSE06+rVV10": 2.49, "rev-vdW-DF2": 2.22, "RPBE": 2.25}, {"member": "two S vacancies, one in each face and as close as they can be", "note": "In r²SCAN+rVV10 the cell's moment is 4 μB at the upper landing and 2 at the top, so the barrier assumes that the spin changes freely on the way. ", "r²SCAN+rVV10": 1.85, "HSE06+rVV10": 2.05, "rev-vdW-DF2": 1.67, "RPBE": 1.98}], "agreement": {"margin": 0.1, "all methods": {"on_each_member's_sign": {"agree": 3, "disagree": 0}, "on_each_pair's_order": {"agree": 3, "disagree": 0}}, "HSE06+rVV10 against r²SCAN+rVV10": {"on_each_member's_sign": {"agree": 3, "disagree": 0}, "on_each_pair's_order": {"agree": 3, "disagree": 0}, "mean_difference": -0.0167, "mean_absolute_difference_as_percent_of_the_mean_size": 7.7, "mean_absolute_difference_in_changes_between_members_as_percent_of_their_mean_size": 39.8}, "rev-vdW-DF2 against r²SCAN+rVV10": {"on_each_member's_sign": {"agree": 3, "disagree": 0}, "on_each_pair's_order": {"agree": 3, "disagree": 0}, "mean_difference": -0.13, "mean_absolute_difference_as_percent_of_the_mean_size": 5.3, "mean_absolute_difference_in_changes_between_members_as_percent_of_their_mean_size": 16.4}, "RPBE against r²SCAN+rVV10": {"on_each_member's_sign": {"agree": 3, "disagree": 0}, "on_each_pair's_order": {"agree": 3, "disagree": 0}, "mean_difference": -0.0167, "mean_absolute_difference_as_percent_of_the_mean_size": 4.2, "mean_absolute_difference_in_changes_between_members_as_percent_of_their_mean_size": 24.2}}}, {"quantity": "the atom's binding energy in the deepest minimum that was found at the opening with the sheet's atoms in their places, from the free atom (positive where it binds), in eV", "methods_and_checks": ["Plane-wave PAW DFT in our DFT code, on a neutral, free-standing sheet. r²SCAN+rVV10 (in TaS₂ and NbS₂, rev-vdW-DF2) relaxed the minima and paths, which the learned potential PET-MAD-S 1.6 proposed, and the other functionals are single points at its structures. The barriers are unchecked, as we found no measured one for a metal's passage through a known opening. Against related measurements, mostly on supported sheets or bulk crystals, r²SCAN+rVV10 missed two of our marks. Taking a top under the free atom's energy plus 0.3 eV as passable, it gave 4 of 5 reported outcomes (3 of them inferred with DFT's help), but not the only one that was blocked, Au at bilayer silica. For K on graphene it gave a binding 46% (0.46 eV) stronger, and a height just over 7% lower, than those on graphite, against marks of 25% and 7%. It met our marks on 6 bond lengths in graphene's holes (1.2% off on average; 4 are EXAFS fits of N-doped carbon powders) and on adatoms' sites and magnetism (5 of 6 right, but not Co's site). The search can miss a lower path or minimum. A second one, with other random starts and twice the effort, moved 5 of 58 random cases' barriers by over 0.1 eV: one down by 0.4 eV (53%), and four up by 8 to 14%. Another learned potential led DFT to a barrier over 0.1 eV lower in 2 of 27 (by 4 to 5%), and to such a deeper minimum in 1 of 28 (by 7% of its binding). Cells about twice as large moved 10 barriers by 0.05 eV on average (1.5% of their mean, but 45% of the smallest), and their binding energies by up to 7%, though the cases that depend most on the k-mesh weren't among them. In 4 cases VASP, on the same structures, differed by up to 0.02 eV in the barrier (at most 8%) and up to 0.13 eV in the binding energy (29% of that one)."], "members": [{"member": "no defect", "r²SCAN+rVV10": 0.66, "HSE06+rVV10": 0.37, "rev-vdW-DF2": 0.31, "RPBE": -0.13}, {"member": "one S vacancy in the upper face", "r²SCAN+rVV10": 1.16, "HSE06+rVV10": 1.11, "rev-vdW-DF2": 0.9, "RPBE": 0.25}, {"member": "two S vacancies, one in each face and as close as they can be", "r²SCAN+rVV10": 1.12, "HSE06+rVV10": 1.11, "rev-vdW-DF2": 0.85, "RPBE": 0.23}], "agreement": {"margin": 0.1, "all methods": {"on_each_member's_sign": {"agree": 2, "disagree": 1}, "on_each_pair's_order": {"agree": 2, "disagree": 0, "too_close_to_tell": 1}}, "HSE06+rVV10 against r²SCAN+rVV10": {"on_each_member's_sign": {"agree": 3, "disagree": 0}, "on_each_pair's_order": {"agree": 2, "disagree": 0, "too_close_to_tell": 1}, "mean_difference": -0.117, "mean_absolute_difference_as_percent_of_the_mean_size": 11.9, "mean_absolute_difference_in_changes_between_members_as_percent_of_their_mean_size": 56.0}, "rev-vdW-DF2 against r²SCAN+rVV10": {"on_each_member's_sign": {"agree": 3, "disagree": 0}, "on_each_pair's_order": {"agree": 2, "disagree": 0, "too_close_to_tell": 1}, "mean_difference": -0.293, "mean_absolute_difference_as_percent_of_the_mean_size": 29.9, "mean_absolute_difference_in_changes_between_members_as_percent_of_their_mean_size": 18.0}, "RPBE against r²SCAN+rVV10": {"on_each_member's_sign": {"agree": 2, "disagree": 1}, "on_each_pair's_order": {"agree": 2, "disagree": 0, "too_close_to_tell": 1}, "mean_difference": -0.863, "mean_absolute_difference_as_percent_of_the_mean_size": 88.1, "mean_absolute_difference_in_changes_between_members_as_percent_of_their_mean_size": 24.0}}}]}